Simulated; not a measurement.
{"material": "amorphous Si₇₉Li₂₁ oxide", "nominal_atomic_percent": {"Li": 7.82, "O": 62.76, "Si": 29.42}, "how_its_cells_were_made": "The learned potential PET-MAD-S 1.6 cooled 6 melts of about 102 atoms (starting temperature 4300 to 4400 K) at 120 K/ps, with its pressure corrected to DFT's, to 45% of their starting temperature, and then to 300 K in a few ps. VASP, in r²SCAN+rVV10 without spin, then relaxed each glass's atoms and volume at 0 K. Springs kept the hot anions from pairing. So fast a quench leaves more disorder than a real glass has, and the composition may really crystallise or unmix.", "cell": "Number 6 of 6. One cell's values scatter about the glass's.", "atoms_in_the_cell": {"Li": 8, "O": 64, "Si": 30}, "structure": {"method": "A learned potential's quench, last relaxed in r²SCAN+rVV10 by our DFT code.", "cubic_cell_side_angstrom": 11.235, "positions_angstrom": {"Li": [[11.11, 4.44, 10.62], [2.93, 1.99, 7.42], [5.83, 2.96, 8.35], [7.7, 7.76, 10.81], [5.75, 8.77, 5.62], [6.39, 7.45, 1.67], [0.66, 4.34, 7.46], [7.32, 10.8, 1.3]], "O": [[8.13, 1.24, 7.47], [8.51, 2.93, 5.48], [5.98, 3.72, 4.95], [6.68, 6.74, 7.51], [0.99, 10.53, 5.51], [4.02, 9.21, 1.07], [2.32, 10.01, 3.09], [2.67, 2.53, 11.13], [2.55, 4.27, 1.95], [8.89, 9.37, 3.63], [6.88, 3.88, 0.42], [2.99, 8.79, 7.06], [7.62, 8.62, 5.94], [4.66, 11.03, 2.8], [0.74, 1.63, 1.45], [0.45, 8.51, 4.02], [7.73, 8.91, 1.19], [3.7, 7.07, 11.03], [8.73, 4.51, 2.75], [2.78, 0.13, 0.83], [3.48, 2.98, 4.63], [9.35, 3.19, 0.5], [4.67, 2.67, 7.02], [6.39, 6.47, 0.17], [7.63, 8.84, 8.61], [2.96, 9.14, 9.69], [2.0, 4.97, 10.72], [8.15, 0.36, 5.01], [8.28, 5.56, 9.26], [11.19, 4.36, 1.78], [9.66, 9.92, 6.05], [4.47, 4.48, 0.25], [10.88, 5.2, 8.82], [1.25, 4.4, 4.2], [10.4, 1.19, 6.09], [6.86, 11.17, 9.34], [7.94, 5.46, 5.07], [9.5, 0.52, 9.66], [1.07, 7.4, 10.88], [11.0, 9.79, 10.45], [7.68, 2.39, 9.74], [4.23, 10.14, 5.32], [9.87, 7.43, 9.95], [0.9, 0.87, 10.2], [7.88, 7.03, 2.94], [7.52, 1.27, 0.92], [1.57, 3.08, 6.5], [6.54, 9.99, 4.33], [9.31, 7.07, 7.44], [5.43, 1.22, 4.89], [10.19, 6.34, 3.99], [0.08, 10.89, 7.98], [10.17, 7.9, 1.92], [0.69, 8.38, 8.5], [1.17, 6.48, 2.56], [1.25, 1.84, 4.05], [10.06, 2.26, 2.98], [3.2, 0.21, 7.56], [11.16, 11.03, 3.16], [5.36, 9.75, 7.57], [5.82, 4.83, 9.36], [2.57, 6.71, 8.75], [5.52, 9.03, 10.16], [7.15, 4.19, 7.27]], "Si": [[5.93, 5.01, 11.03], [8.24, 9.94, 5.01], [4.84, 2.64, 5.45], [7.81, 2.59, 0.16], [9.7, 6.24, 8.81], [1.76, 1.25, 0.28], [8.67, 8.41, 2.37], [1.24, 4.87, 2.67], [6.96, 5.37, 8.35], [9.79, 3.54, 2.02], [7.89, 7.85, 7.32], [8.81, 1.44, 5.99], [5.26, 10.98, 4.33], [0.18, 1.37, 2.96], [0.02, 8.27, 9.99], [6.28, 9.74, 8.9], [0.95, 10.04, 3.96], [3.42, 10.43, 1.98], [11.14, 7.33, 3.11], [2.98, 4.02, 0.42], [8.08, 0.98, 9.05], [1.88, 3.06, 4.95], [8.68, 5.82, 3.69], [2.31, 8.3, 8.41], [11.0, 11.15, 9.54], [3.85, 10.21, 6.92], [7.37, 4.05, 5.65], [10.91, 10.89, 6.41], [4.07, 8.64, 10.79], [2.33, 6.51, 10.35]]}}, "density": {"method": "The volume that VASP's r²SCAN+rVV10 gave after the learned potential's quench.", "known_error": "It was 4% from the measured density (root mean square) in 45 oxide glasses and dense films.", "g_per_cm3": 2.25}, "thermal_conductivity": {"method": "Calculated by the harmonic theory of Allen and Feldman, in r²SCAN+rVV10 without spin, by our plane-wave PAW DFT code. That relaxed the cell's atoms again at its volume, to 0.003 eV/Å, and found its force constants by perturbation theory, at 500 eV and Γ. They were interpolated to 4×4×4 wavevectors, with the long-ranged forces of the Born charges. A mode's diffusivity sums its couplings to the others by the heat flux, and we gave that sum's delta function a Gaussian's standard deviation of 1.4 meV, which is four spacings of the lower half of the modes. The modes have Bose–Einstein statistics, and the structure is frozen at every temperature. Anharmonicity, the long free paths of sound waves, any electrons' heat and a film's interfaces are left out.", "known_error": "It usually reads low, and it failed its check on films. For about 55 bulk oxide glasses at room temperature, it gave a median 0.8 of the measured value, and 0.65 to 1.1 for eight in ten. About a quarter of those were measured as diffusivities, which we multiplied by our own heat capacities. For 19 oxide and nitride films the median was 0.8 too, but that range was 0.5 to 1.6, and it predicted the changes between one laboratory's films no better than assuming none. In–Zn and In–Ga–Zn oxides read 0.45 to 0.75, and no oxide of Hf or Zr could be checked. Other temperatures are nearly unchecked, and the cold values can be much lower still, as Si₃N₄'s was at 100 K.", "at_300_k_w_per_m_k": 0.899, "along_x_y_and_z_at_300_k_w_per_m_k": [0.906, 0.965, 0.826], "by_temperature_w_per_m_k": {"100 K": 0.439, "150 K": 0.617, "200 K": 0.742, "250 K": 0.832, "300 K": 0.899, "400 K": 0.991, "500 K": 1.05, "600 K": 1.09}}, "dielectric_response": {"method": "Perturbation theory in r²SCAN+rVV10 by our DFT code, on a shifted 2×2×2 mesh, with the ions' part from the harmonic modes at Γ. One soft mode can dominate that part in a cell.", "known_error": "These weren't themselves checked against measurements. In 356 oxide cells both constants were a median 2% above those of a method in VASP, whose static constant erred by about 25% against measured oxides. That one was 1.6 to 1.8 times too high for five of nine films with much La or Zr, and only 0.4 to 0.6 of the four highest measured constants, those of Nb₂O₅, SrTa₂O₆, LaLuO₃ and a bismuth borate.", "electronic_dielectric_constant": 2.21, "static_dielectric_constant": 4.93, "mean_born_charges_e": {"Li": 1.06, "O": -1.6, "Si": 3.14}}, "run_times": ["r²SCAN+rVV10 relaxation, perturbation theory with a field and Allen–Feldman sums in our DFT code (102 atoms): 446 s on 16 vCPUs (AMD EPYC)."]}